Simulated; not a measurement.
{"formula": "La2Pd3Ge2", "space_group": "C2/m", "property": "plasma frequency and Fermi velocity", "method": {"name": "r²SCAN", "program": "The DFT code and BoltzTraP2 26.3.1", "known_error": "In our tests on 28 metals, its plasma frequencies missed the measured ones by 13% in the median and were mostly too high, most of all in the magnets Fe and FeSn, at 1.7 and 2.6 times the measured."}, "notes": ["BoltzTraP2 interpolated the bands from 396 irreducible k-points. The sums over the Fermi surface are at 300 K, without spin–orbit coupling. The plasma frequency is Drude's, unscreened. All electrons are taken to have one mean free path λ, which isn't calculated. Correlations that make electrons heavier are left out."], "structure": {"cell": {"a": 10.776, "b": 4.143, "c": 7.061, "beta": 113.21}, "sites": [["La", "4i", 0.3687, 0, 0.2361], ["Pd", "2a", 0, 0, 0], ["Pd", "4i", 0.1295, 0, 0.4308], ["Ge", "4i", 0.3473, 0, 0.7735]], "relaxed_in": "r²SCAN", "starting_structure": "a calculated one from the Alexandria database"}, "values": {"plasma_frequency_eV": 3.53, "rms_fermi_velocity_1e5_m_per_s": 4.83, "resistivity_times_mean_free_path_1e-16_ohm_m2": 19.8, "lowest_plasma_frequency_eV": 2.29, "highest_plasma_frequency_eV": 4.79, "resistivity_times_mean_free_path_along_best_axis_1e-16_ohm_m2": 11.2, "resistivity_times_mean_free_path_along_worst_axis_1e-16_ohm_m2": 43.8}, "ground_state": {"method": "r²SCAN", "program": "dft", "energy_above_hull_meV_per_atom": 88, "magnetic_order": "none"}, "notes_on_the_results": {"notes": ["The plasma frequency is 4.79 eV along b, 3.03 at 13° from [101] and 2.29 at 12° from [10−1], with a root mean square of 3.53. On their own k-mesh, these sums have 0.42 states per eV and atom at the Fermi level.", "The resistivity times λ is 11.2 × 10⁻¹⁶ Ω m² along b, 25.6 at 6° from [101] and 43.8 at 19° from [10−1], with a harmonic mean of 19.8."]}, "run_times": {"this_property": ["r²SCAN single point with band energies, 3 runs (7 atoms, 300 k-points): from 9 s (bands at 144 k-points) to 12 s (bands at 396 k-points) on 16 vCPUs (AMD EPYC), summing to 31 s.", "BoltzTraP2, band interpolation and Boltzmann transport, 2 runs (7 atoms, 4 bands): 4 s (144 irreducible k-points) and 4 s (396 irreducible k-points) on 4 vCPUs (AMD EPYC).", "Together these used 8.8 vCPU-minutes."]}}